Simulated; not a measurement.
{"fragment": "CH3C(CH2)NH2", "formula": "C3H7N", "face": "δ-Ni₂Si(100)", "about": "Part of a network of reactions for the thermal atomic layer deposition of Ni2Si on itself. The slab was cut from the crystal at rev-vdW-DF2's lattice (a = 5.016, b = 3.715, c = 7.040 Å), and is 6.9 Å thick, with its lowest 44% of atoms held and Ni outermost. In rev-vdW-DF2 it had the lowest surface energy, by only 1 to 3%, of 57 endings of 9 low-index faces that aren't polar, each in its smallest cell, at chemical potentials midway between those of the film's equilibria with its two neighbouring solids. In rev-vdW-DF2's tests of this slab with Cl, CO and an adatom, a finer k-mesh than the energies' moved an energy of adsorption by up to 0.007 eV (0.5%), a wider cell (where the site was the same) by 0.009 eV (0.7%), and more held layers by 0.07 eV (5.0%), where the percentages are of those energies' mean size. The film is taken to be this form of the crystal, though it may grow in another, or be amorphous.", "method": "Plane-wave PAW DFT. rev-vdW-DF2 made the structures and vibrations, from starts that learned potentials proposed, and r²SCAN+rVV10, optB88-vdW and RPBE are single points on those structures. optB88-vdW is close kin to rev-vdW-DF2, so their agreement shows little, and RPBE has no dispersion, so it binds large fragments too weakly. A star marks what is adsorbed. Each fragment is alone in its cell on a clean face, where a film that grows is crowded and rough. Energies are electronic, with no zero-point energy unless they say so. The slab is Ni48Si24, with its lowest 32 atoms held, in a cell of 1.05 nm² by 22.5 Å, with a dipole correction. Its k-mesh is 2×2 shifted for structures and 3×3 for energies, which are extrapolated from a Gaussian smearing of 0.2 eV. Each energy had a search for lower electronic states. rev-vdW-DF2's also tested for a magnet, and the other methods have spin only where it found one. Free molecules and solids were relaxed in rev-vdW-DF2 too, in cells and meshes of their own, and each method has one cutoff for them and the slab. Atoms count as bonded within 1.22 times the sum of their covalent radii plus 0.1 Å, and hollows of different stacking aren't told apart. Wavenumbers are with the slab held still, so by the reduced mass the stretch of a bond to one of its atoms is too low, by up to about half where that atom is much the lighter.", "search": "The learned potential PET-MAD relaxed 112 starts, which were made by docking it at random sites. It then tried 64 changes to the lowest. Another learned potential relaxed 144 more starts. DFT relaxed 2 of the proposed structures.", "known_errors": ["Against 9 binding energies of H, O and small molecules on Ru, Rh and Ir, derived from measurements, the mean absolute error was 0.33 eV (29% of the mean size) in rev-vdW-DF2, 0.49 (43%) in r²SCAN+rVV10, 0.33 (29%) in optB88-vdW and 0.29 (25%) in RPBE. In rev-vdW-DF2, all of them were too strong. RPBE's error is mostly that of NH₃ and two alkanes, which it binds too weakly or not at all. In rev-vdW-DF2, 7 differences between them of over 0.2 eV (0.61 on average) were 25% off, and 100% had the right sign. So rev-vdW-DF2 missed our pass mark (0.2 eV and 25%, with differences under 50% off and 85% right in sign). Trends between faces are barely tested. No measured case had a halogen, a precursor or a large ligand, or was on Mo or a compound.", "A random 75 early fragments were searched again, about three times as hard and from another seed. In rev-vdW-DF2 that found a state over 0.1 eV lower (3% of a mean formation energy) in 6 of them, by at most 0.8 eV. The larger ones among them had had about 50 to 65 starts on PET-MAD, where later ones have 112."], "adsorption_energy_eV": {"reaction": "CH3C(CH2)NH2(g) → CH3C(CH2)NH2*", "rev-vdW-DF2": -1.89, "r²SCAN+rVV10": -2.13, "optB88-vdW": -1.86, "RPBE": -0.83, "range": "1.30 eV, 77% of their mean size (0.27 eV without RPBE)", "signs": "agree"}, "formation_energy_eV": {"reaction": "3 CH4(g) + NH3(g) → CH3C(CH2)NH2* + 4 H2(g)", "rev-vdW-DF2": 1.35, "r²SCAN+rVV10": 1.51, "optB88-vdW": 1.36, "RPBE": 2.82, "range": "1.47 eV, 84% of their mean size (0.16 eV without RPBE)", "signs": "agree"}, "desorption": {"about": "Whole, by detailed balance with an ideal gas, assuming that every collision sticks with no barrier, on 15 sites a nm². It may react sooner. The adsorbate's atoms vibrate harmonically on a rigid slab, with imaginary modes and those under 50 cm⁻¹ raised to that, which understates the entropy of what is loosely bound.", "°C": [200, 300, 400], "rev-vdW-DF2_zero_point_change_on_adsorbing_eV": 0.07, "free_energy_of_adsorption_at_10_Pa_eV": {"rev-vdW-DF2": [-0.47, -0.19, 0.09], "r²SCAN+rVV10": [-0.72, -0.43, -0.15], "optB88-vdW": [-0.44, -0.16, 0.13], "RPBE": [0.59, 0.88, 1.16]}, "log10_rate_constant_per_s": {"rev-vdW-DF2": [-1.0, 2.3, 4.6], "r²SCAN+rVV10": [-3.6, 0.2, 2.8], "optB88-vdW": [-0.6, 2.6, 4.9], "RPBE": [10.3, 11.7, 12.6], "range": [13.9, 11.5, 9.8], "range_without_RPBE": [3.0, 2.4, 2.1]}}, "in_rev-vdW-DF2": {"bonded": "C to 1 Ni (×2); N to 1 Ni", "bonds_to_the_slab_Å": {"C1–Ni(s)": [2.03], "C4–Ni(s)": [2.18], "N9–Ni(s)": [2.04]}, "own_bonds_Å": {"C1–C4": 1.4, "C4–C5": 1.5, "C4–N9": 1.46}, "bader_charge_e": 0.01, "bader_charges_e": {"C1": -0.12, "C4": 0.21, "C5": 0.03, "N9": -0.99}, "work_function_eV": {"clean": 4.95, "with_it": 3.84}, "d_band_centre_of_the_bonded_atoms_when_clean_eV": -1.33, "largest_move_of_a_slab_atom_Å": 0.36, "wavenumbers_cm-1": "82 95 116 188 270 278 373 395 411 501 563 708 771 832 931 954 990 1031 1107 1233 1357 1378 1415 1432 1500 1573 2893 2966 3022 3036 3109 3339 3416", "poses_and_their_eV_above_it_on_the_structures_mesh": [["C to 1 Ni (×2); N to 1 Ni", 0.0], ["C to 1 Ni (×2); N to 1 Ni", 0.03]], "structure_Å": "C1 0.00 0.00 2.09; H2 -0.96 0.36 2.48; H3 0.85 0.67 2.24; C4 0.19 -1.38 1.95; C5 -0.82 -2.41 2.38; H6 -0.59 -2.73 3.41; H7 -0.80 -3.30 1.74; H8 -1.83 -1.99 2.37; N9 1.54 -1.92 1.88; H10 1.65 -2.68 2.56; H11 2.24 -1.20 2.10; Ni(s) -0.33 -0.32 0.12; Ni(s) 2.12 -2.64 0.06"}, "run_times": ["a search for a fragment's poses with the learned potential PET-MAD (83 atoms): 870 s on 16 vCPUs (Intel Xeon).", "relaxations with a learned potential, and not DFT (83 atoms): 17 s on one shared H100.", "rev-vdW-DF2 relaxation of a slab, 3 runs (72 to 83 atoms): 23 to 222 s each on 16 vCPUs (AMD EPYC, Intel Xeon).", "rev-vdW-DF2 single point on a slab, with a search for lower electronic states, 3 runs (72 to 83 atoms): 21 to 253 s each on 16 vCPUs (AMD EPYC).", "r²SCAN+rVV10 single point on a slab, with a search for lower electronic states, 2 runs (72 to 83 atoms): 89 to 148 s each on 16 vCPUs (AMD EPYC).", "optB88-vdW single point on a slab, with a search for lower electronic states, 2 runs (72 to 83 atoms): 32 to 65 s each on 16 vCPUs (AMD EPYC).", "RPBE single point on a slab, with a search for lower electronic states, 2 runs (72 to 83 atoms): 26 to 34 s each on 16 vCPUs (AMD EPYC).", "rev-vdW-DF2 force constants of an adsorbate by finite differences in the DFT code, 2 runs (83 atoms): 458 to 620 s each on 16 vCPUs (AMD EPYC, Intel Xeon)."]}